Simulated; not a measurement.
{"formula": "Y2TiMnSi2", "space_group": "P-4m2", "property": "magnetic moments under pressure", "method": {"name": "r²SCAN, from cells of slightly less and more volume with the shape and atoms relaxed, at 0 K", "program": "dft", "known_error": "In our tests of r²SCAN on three strongly magnetic metals, the net moment's fall with pressure was within 12% of the measured one in two of them, but three times too small in YFe₂, and in 29 crystals whose d ln m/d ln V was 1 or more, another meta-GGA found no magnetic order in half, and typically differed by a factor of two in the rest."}, "notes": ["The remaining notes are on the crystal's structure and ground state.", "r²SCAN can give a metal moments that are too large, or that the real one lacks, and can choose the wrong order."], "caution": "Some of these results are doubtful; see the notes after them.", "structure": {"cell": {"a": 4.023, "c": 7.402}, "sites": [["Y", "2g", 0, 0.5, 0.344], ["Ti", "1a", 0, 0, 0], ["Mn", "1b", 0.5, 0.5, 0], ["Si", "2g", 0, 0.5, 0.7709]], "relaxed_in": "r²SCAN", "starting_structure": "a calculated one from the Open Quantum Materials Database"}, "values": {"log_moment_slope_with_log_volume": 0.82, "hydrostatic_bulk_modulus_GPa": 87.3}, "ground_state": {"method": "r²SCAN", "program": "dft", "energy_above_hull_meV_per_atom": 0, "magnetic_order": "ferrimagnetic"}, "notes_on_the_results": {"notes": ["With 2% less and more volume (steps of 0.02 in ln V), and the shape and atoms relaxed, in the same magnetic order, the pressure changes by +1.82 and −1.68 GPa, which is a bulk modulus of 87.3 GPa. Each 1% of volume changes a by 0.36% and c by 0.29%.", "The integral of the spin density's size, which is 1.08 μB per atom, changes by −1.69% when squeezed and by +1.60% when stretched, so d ln m/d ln V is 0.82. The net moment changes by −0.026 and +0.026 μB per formula unit.", "Its elastic constants didn't settle whether the structure is mechanically stable, and these results are for it with its symmetry kept."]}, "run_times": {"this_property": ["r²SCAN relaxation in a fixed cell, 7 runs (6 atoms, 720 k-points, spin-polarised): from 13 s (2 steps) to 48 s (3 steps) on 16 vCPUs, summing to 3.5 min."]}}